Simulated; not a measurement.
{"formula": "RbUIrO6", "space_group": "Imma", "property": "orbital make-up of the electronic states", "method": {"name": "r²SCAN, with Löwdin's projections of the states", "program": "our DFT code", "known_error": "In our tests on 61 crystals, our DFT code and VASP agreed within 0.05 eV on a centre and 1 point on a share nine times in ten, but another choice of orbitals often changes a share by 10 to 60% of itself, and typically moves a centre by 0.1 eV, or by 0.3 for an early metal's d and 0.7 for a metal's p."}, "notes": ["Our DFT code projects the states on free atoms' orbitals, made orthogonal by Löwdin's method, and our own script averages over energy, so counts and shares are approximate.", "A shell's centre is the mean energy of the middle 80% of its filled states, over all its element's atoms, and its marks are the means around their 10% and 90% points. Its count includes its share of the bonds, so a formally empty shell has one too.", "What a shell has below the lowest energy that is counted, as in the 2s bands of N, O and F, is left out, so its count can be short.", "Energies are from the valence-band top, and states are counted down to −12 eV, or −17 for Rb 4p. A shell may have gaps between its marks, so its centre is a mean and needn't be a level. Weight in a distant band can pull a mark far out, and the centre too.", "In reality the 5f states of U are much changed by spin–orbit coupling and by correlation, which are left out, so their figures are only a rough guide.", "The shares of the highest filled and the lowest empty state are means over any states that are degenerate with them. Those within 0.3 eV can differ, since a flatter band nearby can outweigh that state.", "The rest of the states lies in shells that aren't named, such as most elements' outer s, or in no orbital, as between the atoms. Most metals' empty p shells aren't projected on, so their neighbours' counts and shares take in part of that weight.", "The d shell of U is wide enough to take in part of the neighbours' states, so its weight in the filled states can be too high.", "These states are calculated without spin–orbit coupling, which would split Ir 5d and Rb 4p, and could mix or swap the make-up of the band edges.", "The remaining notes are on the crystal's structure and ground state.", "The magnetic orders were compared without spin–orbit coupling, which is strong on Ir, and can change which is lowest.", "r²SCAN can choose the wrong magnetic order, or give one to a crystal that really has none."], "caution": "The crystal's structure or ground state is in some doubt; see the notes after the results.", "values": {"filled_shells": {"Rb 4p": {"electrons_per_atom": 6.0, "centre_eV": -10.37, "lower_mark_eV": -10.4, "upper_mark_eV": -10.3}, "U 6d": {"electrons_per_atom": 1.7, "centre_eV": -4.13, "lower_mark_eV": -6.5, "upper_mark_eV": -2.2}, "U 5f": {"electrons_per_atom": 2.5, "centre_eV": -2.69, "lower_mark_eV": -4.6, "upper_mark_eV": -0.8}, "Ir 5d": {"electrons_per_atom": 6.2, "centre_eV": -4.59, "lower_mark_eV": -7.6, "upper_mark_eV": -0.4}, "O 2p": {"electrons_per_atom": 4.7, "centre_eV": -3.46, "lower_mark_eV": -6.5, "upper_mark_eV": -1.3}}, "shares_within_0.3_eV_of_the_valence_band_top_percent": {"O 2p": 44, "Ir 5d": 43, "U 5f": 8, "U 6d": 2, "the rest": 2}, "shares_within_0.3_eV_of_the_conduction_band_bottom_percent": {"Ir 5d": 52, "O 2p": 39, "U 5f": 4, "U 6d": 1, "the rest": 4}, "shares_of_the_highest_filled_state_percent": {"O 2p": 50, "Ir 5d": 45, "U 6d": 2, "the rest": 2}, "shares_of_the_lowest_empty_state_percent": {"Ir 5d": 56, "O 2p": 32, "U 6d": 3, "U 5f": 2, "the rest": 6}}, "structure": {"cell": {"a": 7.171, "b": 7.841, "c": 10.615}, "sites": [["Rb", "4e", 0, 0.25, 0.6129], ["U", "4a", 0, 0, 0], ["Ir", "4c", 0.25, 0.25, 0.25], ["O", "4e", 0, 0.25, 0.2919], ["O", "4e", 0, 0.25, 0.9226], ["O", "16j", 0.2071, 0.0717, 0.1227]], "relaxed_in": "r²SCAN", "starting_structure": "a calculated one from the Alexandria database"}, "ground_state": {"method": "r²SCAN", "program": "our DFT code", "energy_above_hull_meV_per_atom": 61, "magnetic_order": "antiferromagnetic"}, "notes_on_the_results": {"notes": ["The highest energy at which Rb 4p holds most of the states is −10.28 eV, and the next band begins 0.10 eV above that.", "The remaining notes are on the crystal's structure and ground state.", "Against the structure on which the magnetic orders were first compared, the lowest one's relaxation shifts atoms by up to 0.10 Å.", "Without a U, the gap in r²SCAN of a compound with moments on an open d shell can be several times too narrow.", "Spin–orbit coupling takes the ground state's largest spin moment from 0.42 to 0.25 μB."]}, "run_times": {"this_property": ["Our DFT code, r²SCAN single point with density of states (18 atoms, 5×5×5 k-mesh, 810-point k-mesh for the density of states, spin-polarised): 3.4 min on 16 vCPUs (Intel Xeon)."]}}